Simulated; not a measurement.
{"formula": "ZnGa3ON3", "space_group": "P1", "property": "doping limits", "method": {"name": "r²SCAN supercells of the charged native defects, at one k-point, corrected for their size, and set against HSE06's band edges", "program": "VASP 6.6.1, with our DFT code for the band edges and the permittivity, and pydefect 0.10.1 for the correction", "known_error": "Where two crystals' limits differed by 0.75 eV or more, the one with the lower value had reached the higher measured carrier density in 26 of 26 p-type pairs, mostly against three oxides, and 36 of 47 n-type ones, and in wide gaps the limits can be too hopeful by 0.7 eV or more."}, "notes": ["A limit is the Fermi level at which the first of these native defects costs nothing, and says nothing of whether a dopant dissolves or is shallow.", "The remaining notes are on the crystal's structure and ground state.", "The gap of an oxide of Zn, Cd, In or tetravalent Sn in r²SCAN is often half the real one."], "caution": "Some of these results are doubtful; see the notes after them.", "values": {"host_band_gap_eV": 2.61, "p_type_limit_above_valence_band_eV": 2.16, "n_type_limit_below_conduction_band_eV": 0.1, "growth_for_these_limits": "the one that needs the least gas"}, "structure": {"cell": {"a": 6.395, "b": 6.395, "c": 10.393, "alpha": 90.03, "beta": 90.05, "gamma": 119.99}, "sites": [["Zn", "1a", 0, 0, 0], ["Zn", "1a", 0.1609, 0.8238, 0.2469], ["Zn", "1a", 0.4902, 0.496, 0.4992], ["Zn", "1a", 0.6615, 0.8387, 0.7503], ["Ga", "1a", 0.1494, 0.3239, 0.7559], ["Ga", "1a", 0.1569, 0.3376, 0.2557], ["Ga", "1a", 0.1579, 0.8303, 0.7543], ["Ga", "1a", 0.4832, 0.9973, 0.0055], ["Ga", "1a", 0.4829, 0.487, 0.0044], ["Ga", "1a", 0.5011, 0.0031, 0.5057], ["Ga", "1a", 0.6481, 0.828, 0.2561], ["Ga", "1a", 0.6577, 0.3231, 0.7541], ["Ga", "1a", 0.6584, 0.3285, 0.2543], ["Ga", "1a", 0.983, 0.4841, 0.5039], ["Ga", "1a", 0.985, 0.0023, 0.5061], ["Ga", "1a", 0.9913, 0.4963, 0.0042], ["O", "1a", 0.1554, 0.8286, 0.4501], ["O", "1a", 0.4846, 0.4846, 0.7016], ["O", "1a", 0.6442, 0.8216, 0.9498], ["O", "1a", 0.9831, 1.0011, 0.1995], ["N", "1a", 0.1498, 0.326, 0.4403], ["N", "1a", 0.1599, 0.338, 0.9402], ["N", "1a", 0.16, 0.8228, 0.9407], ["N", "1a", 0.4841, 0.9993, 0.69], ["N", "1a", 0.4898, 0.4957, 0.1915], ["N", "1a", 0.4992, 0.0016, 0.1899], ["N", "1a", 0.6564, 0.3294, 0.9406], ["N", "1a", 0.6594, 0.3262, 0.4404], ["N", "1a", 0.6602, 0.8367, 0.441], ["N", "1a", 0.9837, 0.4865, 0.19], ["N", "1a", 0.9896, 0.4962, 0.6905], ["N", "1a", 0.9998, 0.9996, 0.6908]], "relaxed_in": "r²SCAN", "starting_structure": "a calculated one from the Open Quantum Materials Database"}, "ground_state": {"method": "r²SCAN", "program": "our DFT code", "energy_above_hull_meV_per_atom": 32, "magnetic_order": "none"}, "notes_on_the_results": {"notes": ["The limits are from vacancies of Zn, Ga, O and N; interstitial Zn, Ga, O and N; the antisites O on N, O on Zn, O on Ga, N on Zn, N on Ga, Zn on O, Zn on N, Ga on O, Ga on N, Ga on Zn, N on O and Zn on Ga. Of the sites of Zn, Ga, O and N, only three each were calculated. Net charges are in brackets, with any spin. With its electrons paired, each is taken at its usual charges, or, if it has none, at growing charges of both signs, up to one that is too great for it, and beyond 4 only as far as its ions' full charges lead. Unpaired electrons are tried where one of those states has a level for them. A listed state needn't be the defect's stable one anywhere in the gap, and at a high charge may include carriers that the host traps beside it. The supercell has 96 atoms, and its images lie 11.1 Å apart. There, at one mean-value k-point, away from Γ, VASP relaxed 342 defect structures with PBEsol, and then, with r²SCAN, each defect's best at each charge that it held. A relaxation stops, often at its first step in the second functional, once it is predicted to gain under 4 meV more in the first or 8 meV in the second, and that gain is counted. One that runs out of steps may have up to 50 meV left. The size correction (after Kumagai and Oba) uses a static permittivity of 9.6 to 10.9 by axis.", "Aligned by the mean electrostatic potential, HSE06's valence-band top lies 0.64 eV below r²SCAN's, and its conduction-band bottom 0.30 eV above r²SCAN's, whose gap is 1.67 eV with the supercell's settings. The chemical potentials are bounded by the crystal's competing phases, calculated in our DFT code with r²SCAN at 0 K, and by N₂ and O₂ at 1000 K and 1 bar, with free energies from CODATA and the NIST-JANAF tables. Any lower form of its own formula is ignored. These energies put the crystal 32 meV per atom above its competing phases of other formulas, so it is taken as level with them, which narrows the chemical potentials' range or fixes them.", "p-type limit: 2.16 eV, counted from the valence-band top into the gap. With the Fermi level there, Ga on Zn (+) costs nothing. This is with chemical potentials, counted from the elements at 0 K, of 0.00 eV for Zn, −0.43 eV for Ga, −3.31 eV for O and −0.88 eV for N, in equilibrium with elemental Zn, solid GaN from the Materials Project, solid ZnGaON from our own calculations and solid ZnGa₂O₄ from the Materials Project. By these energies the crystal can't form from N₂ and O₂ at 1000 K and 1 bar (−1.03 eV for N and −1.10 eV for O), so the growth that needs the least of those gases is taken, whether or not it is the best. For p-type doping it is usually the worst. The limit depends on how stable solid ZnGaON really is, for which only a predicted structure was used.", "In that growth, with the Fermi level at the valence-band top, the formation energies, in the order in which the donors would pin it, are −2.16 eV for Ga on Zn (+), −1.85 eV for O on N (+), −0.65 eV for the N vacancy (3+), −0.25 eV for the O vacancy (2+), −0.23 eV for the N vacancy (2+, spin 1/2), 0.03 eV for the N vacancy (+), 0.19 eV for Zn on N (3+), 0.67 eV for Ga on N (4+), 0.59 eV for interstitial Zn (2+), 0.99 eV for Zn on O (3+, spin 1/2), 1.35 eV for Zn on O (4+), 1.05 eV for Ga on O (3+), 1.13 eV for interstitial Ga (3+), 0.79 eV for Zn on O (2+), 1.58 eV for Ga on N (3+, spin 1/2), 0.68 eV for the O vacancy (+, spin 1/2), 1.55 eV for Zn on N (2+, spin 1/2), 3.00 eV for interstitial N (3+), 2.33 eV for Ga on O (2+, spin 1/2), 2.49 eV for interstitial N (2+, spin 1/2), 2.52 eV for interstitial Ga (2+, spin 1/2), 2.53 eV for Ga on N (2+), 4.02 eV for N on Zn (3+), 4.10 eV for N on Ga (2+), 4.27 eV for N on Zn (2+, spin 1/2), 2.91 eV for Zn on O (+, spin 1/2), 3.03 eV for interstitial N (+, spin 1), 3.36 eV for Zn on N (+), 3.39 eV for interstitial Zn (+, spin 1/2), 7.23 eV for O on Zn (2+), 3.73 eV for Ga on N (+, spin 1/2), 3.98 eV for Ga on O (+), 4.08 eV for interstitial Ga (+), 5.24 eV for N on Ga (+, spin 1/2), 5.24 eV for N on Zn (+), 6.82 eV for O on Zn (+, spin 1/2) and 7.84 eV for O on Ga (+, spin 1). Where a defect costs more at a greater charge, by these energies it never takes that charge with the Fermi level in the gap. Ga on Zn (+) has 3 N at 1.91 Å and 1 O at 1.98 Å, where Zn had 3 N at 1.98 Å and 1 O at 2.10 Å.", "n-type limit: 0.10 eV, counted from the conduction-band bottom into the gap. With the Fermi level there, N on O (−) costs nothing. The mean of this limit and that from DD-RSH-CAM's edge is too near zero to tell whether n-type doping is hindered. This is in the same growth. The limit depends on how stable solid ZnGaON really is, for which only a predicted structure was used.", "In that growth, with the Fermi level at the conduction-band bottom, the formation energies, in the order in which the acceptors would pin it, are −0.10 eV for N on O (−), 0.21 eV for Zn on Ga (−), 2.10 eV for the Zn vacancy (2−), 4.42 eV for the Ga vacancy (3−), 3.73 eV for interstitial O (2−), 6.43 eV for the N vacancy (3−), 4.39 eV for the Ga vacancy (2−, spin 1/2), 6.63 eV for interstitial N (3−), 7.52 eV for O on Ga (3−), 7.68 eV for N on Zn (3−), 7.77 eV for Ga on O (3−), 8.31 eV for Zn on N (3−), 2.88 eV for the Zn vacancy (−, spin 1/2), 5.78 eV for O on Zn (2−), 2.92 eV for the N vacancy (−), 6.25 eV for Ga on N (2−), 6.38 eV for interstitial N (2−, spin 1/2), 6.54 eV for Ga on O (2−, spin 1/2), 6.67 eV for N on Zn (2−, spin 1/2), 6.89 eV for Zn on N (2−, spin 1/2), 7.32 eV for O on Ga (2−, spin 1/2), 7.50 eV for N on Ga (2−), 7.66 eV for Zn on O (2−), 4.61 eV for interstitial O (−, spin 1/2), 4.69 eV for interstitial N (−), 5.63 eV for Zn on N (−), 5.76 eV for Ga on N (−, spin 1/2), 5.93 eV for Ga on O (−), 6.10 eV for O on Zn (−, spin 1/2), 6.38 eV for Zn on O (−, spin 1/2), 6.68 eV for N on Zn (−), 6.76 eV for N on Ga (−, spin 1/2) and 7.73 eV for O on Ga (−). Where a defect costs more at a greater charge, by these energies it never takes that charge with the Fermi level in the gap. N on O (−) has 3 Ga at 1.94 Å and 1 Zn at 1.98 Å, where O had 3 Ga at 1.99 Å and 1 Zn at 2.11 Å.", "HSE06 often falls short in a gap this wide. DD-RSH-CAM, a hybrid whose exact exchange follows the crystal's screening in r²SCAN, puts the band edges 3.2 eV apart, by our DFT code and without spin–orbit coupling. In oxides that is often 0.5 eV or more too wide. With its edges in place of HSE06's, the same defects would give a p-type limit of 2.68 eV and an n-type limit of 0.18 eV. In our tests on four oxides and nitrides, published n-type limits lay within about 0.2 eV of DD-RSH-CAM's, and three p-type ones between the two hybrids'.", "O on Zn (4+), O on Zn (3+), O on Ga (3+), O on Ga (2+), N on Ga (4+), N on Ga (3+), Zn on N (5+), Zn on N (4+), Ga on O (5+), Ga on O (4+), Ga on N (6+) and Ga on N (5+) are left out, since each doesn't hold that charge here, and takes electrons from the valence band or from distant atoms. The N vacancy (2−), O on Zn (4−), O on Zn (3−), O on Ga (5−), O on Ga (4−), N on Zn (5−), N on Zn (4−), N on Ga (4−), N on Ga (3−), Zn on O (4−), Zn on O (3−), Ga on N (4−), Ga on N (3−) and Ga on Zn (−) are left out, since each doesn't hold that charge here, and gives electrons to the conduction band or to distant atoms. Whether a defect holds a charge was tested only in PBEsol or r²SCAN, so a state that is left out might be held with the Fermi level between r²SCAN's band edge and HSE06's. The n-type limit lies beyond r²SCAN's own band edge, so such a state could pin the Fermi level sooner. A hole or an electron in a wide orbital that is made of a band's own states is taken to move with that band's edge from r²SCAN to HSE06. The formation energies above include that change, which is 0.30 eV for interstitial Zn (+, spin 1/2), 0.60 eV for the N vacancy (3−), 0.60 eV for Zn on O (2−) and 0.30 eV for Zn on O (−, spin 1/2)."]}, "run_times": {"this_property": ["Our DFT code, r²SCAN single point (32 atoms, 32 k-points): 27 s on 4 vCPUs (Intel Xeon 6975P-C).", "Our DFT code, HSE06 single point (32 atoms, 32 k-points): 8.1 min on 16 vCPUs (AMD EPYC).", "Our DFT code, r²SCAN single point with band energies (32 atoms, 60 k-points, bands at 4 k-points): 56 s on 16 vCPUs (Intel Xeon).", "Our DFT code, r²SCAN DFPT Γ-point phonons, permittivity and Born charges with their ground state (32 atoms, 60 k-points, 120-point k-mesh for the density and further k-points of its own for the field's response): 13 min on 16 vCPUs (AMD EPYC).", "pydefect, finite-size charge corrections, 414 runs: 2 to 3 s each on 4 vCPUs (AMD EPYC), summing to 17 min.", "Our DFT code, r²SCAN DFPT permittivity and Born charges with their ground state (32 atoms, 60 k-points, 120-point k-mesh for the density and further k-points of its own for the field's response): 13 min on 16 vCPUs (Intel Xeon).", "Our DFT code, RPA@r²SCAN dielectric matrix at one q-point with its ground state (32 atoms, 4 k-points, 1,536 empty bands, 150 eV screening cutoff): 2.6 min on 16 vCPUs (AMD EPYC).", "Our DFT code, DD-RSH-CAM single point (32 atoms, 32 k-points): 7.5 min on 16 vCPUs (AMD EPYC).", "Its runs, timed or not, include those on the perfect crystal, and any on an element, but not those behind its hull of competing phases."]}}